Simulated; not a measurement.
{"formula": "BaAu2Zn", "space_group": "Pnma", "property": "relaxed structure and formation energy", "method": {"name": "r²SCAN", "program": "dft", "known_error": "On alloys and other crystals with few anions or none in our tests, it missed measured formation enthalpies by 0.05 eV per atom and volumes by 1.5% on average. Its competing phases and elements may have used any of our builds. Put on one zero, their energies agreed within 0.13 meV per atom in nine of ten, but about one magnetic run in fifty ended in another state."}, "notes": ["A learned potential took the relaxation's first steps, and DFT finished it. No distortion of lower symmetry was looked for, except any that an order of spins or orbitals brings, so the crystal may be unstable against one.", "The values with spin–orbit coupling rest on a further run, with no atom moved. All the others leave it out.", "The hull is built from a list of measured and predicted phases of these elements, in the same method. Most of those were relaxed by a learned potential and then loosely by DFT, which in a few left the potential's cell as it was.", "In our tests the cohesive energies of 22 transition metals missed by 0.4 eV per atom on average, and a compound carries its elements' errors in proportion.", "The states at the Fermi level are averaged over about 0.1 eV.", "The formation energy is relative to bcc Ba, fcc Au and hcp Zn.", "Our list of phases has no other structure of this formula, so none was compared."], "structure": {"cell": {"a": 8.159, "b": 7.271, "c": 6.405}, "sites": [["Ba", "4c", 0.027, 0.25, 0.1412], ["Au", "8d", 0.1687, 0.0576, 0.5801], ["Zn", "4c", 0.361, 0.25, 0.8522]], "relaxed_in": "r²SCAN", "before_relaxation": {"source": "a calculated one from the Alexandria database", "space_group": "Pnma", "cell": {"a": 8.335, "b": 7.417, "c": 6.359}, "sites": [["Ba", "4c", 0.0309, 0.25, 0.1387], ["Au", "8d", 0.1727, 0.0584, 0.5855], ["Zn", "4c", 0.3683, 0.25, 0.8586]]}}, "values": {"formation_energy_eV_per_atom": -0.588, "energy_above_hull_meV_per_atom": 67, "cohesive_energy_eV_per_atom": 3.18, "band_gap_eV": 0.0, "states_at_fermi_level_per_eV_per_atom": 0.43, "unenhanced_sommerfeld_coefficient_mJ_per_K2_per_mol_of_atoms": 1.03, "density_g_per_cm3": 10.43, "volume_Å3_per_atom": 23.75, "magnetic_order": "none", "formation_energy_with_spin_orbit_eV_per_atom": -0.586, "band_gap_with_spin_orbit_eV": 0.0, "states_at_fermi_level_with_spin_orbit_per_eV_per_atom": 0.45, "dimensions_of_bonding": 3, "is_polar": false, "nearest_neighbours_Å": {"Au–Zn": 2.68, "Ba–Au": 3.28}, "neighbours": {"Ba": "8 Au at 3.28 to 3.54 Å, 3 Zn (1 at 3.29, 1 at 3.44 and 1 at 3.52 Å) and 2 Ba at 4.08 Å [2 more Zn at 3.98 Å]", "Au": "3 Zn (1 at 2.68, 1 at 2.73 and 1 at 2.91 Å), 2 Au at 2.80 and 3.05 Å and 4 Ba at 3.28 to 3.54 Å", "Zn": "6 Au (2 at 2.68, 2 at 2.73 and 2 at 2.91 Å) and 3 Ba (1 at 3.29, 1 at 3.44 and 1 at 3.52 Å)"}, "lowest_mixture_of_other_formulas": [{"formula": "BaAu2", "space_group": "P6/mmm", "share_of_atoms": 0.5, "formation_energy_eV_per_atom": -0.816, "structure_is_from": "the Materials Project"}, {"formula": "BaAu2Zn3", "space_group": "Cmcm", "share_of_atoms": 0.5, "formation_energy_eV_per_atom": -0.493, "structure_is_from": "our own calculations"}], "energy_above_that_mixture_meV_per_atom": 67}, "notes_on_the_results": {"notes": ["No lower state came from starting with parallel spins."]}, "run_times": {"relaxation_and_ground_state": ["The learned potential PET-MAD, first guess at the structure, which DFT may not use (16 atoms): 18 s on 4 vCPUs (AMD EPYC).", "r²SCAN single point, 2 runs (16 atoms): 13 s (24 k-points, spin-polarised) and 13 s (96 k-points, light settings) on 4 vCPUs (AMD EPYC).", "r²SCAN single point, 3 runs (16 atoms): from 10 s (96 k-points, spin-polarised, light settings) to 15 s (240 k-points) on 16 vCPUs, summing to 35 s.", "r²SCAN relaxation (16 atoms, 120 k-points, 6 steps): 11 s on 16 vCPUs (AMD EPYC).", "r²SCAN single point with band energies (16 atoms, 120 k-points, bands at 138 k-points): 18 s on 16 vCPUs (AMD EPYC).", "r²SCAN single point with density of states (16 atoms, 54 k-points, 432-point k-mesh for the density of states): 14 s on 16 vCPUs (AMD EPYC).", "r²SCAN+SOC single point with density of states (16 atoms, 54 k-points, 432-point k-mesh for the density of states): 39 s on 16 vCPUs (AMD EPYC).", "Together these used 34 vCPU-minutes."]}}